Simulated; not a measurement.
{"material": "amorphous HfMgO₃ on GaN", "family": "amorphous insulators on GaN and silicon carbide", "design": {"channel": "GaN", "host": "Mg", "guest": "Hf", "share": 0.5, "nitrogen": 0}, "what": "band alignment of amorphous HfMgO₃ on GaN(0001)", "method": "The line-up is the mean of 10 stacks in r²SCAN, and the insulator's edges are the median of 6 vibrating cells in dielectric-dependent PBE0. All were quenched with the learned potential PET-MAD. The channel's edges are HSE06's, with spin–orbit coupling. The code is our DFT code, but for the channel's lattice and spin–orbit shift and the permittivity, which are VASP's. The interfaces are abrupt, with no interlayer. A stack has a gap if r²SCAN gives it over 0.3 eV at its one k-point. The others are averaged in, and the barriers are unsound if they are the majority. The optical permittivity is from r²SCAN in VASP.", "check_against_measurements": {"summary": "Barriers for holes were compared with 18 photoemission values from three groups, mostly of simple oxides on GaN. A change of insulator within one group's values was 0.63 eV off, against 1.03 eV for predicting no change, but among the metal oxides alone it was hardly better than predicting no change. Barriers for electrons failed the same check (1.6 eV off, no better than no change), and oxynitrides, the interface's own dipole and the other properties are unchecked.", "properties": {"barrier for holes": {"bar": "missed, with an error in a change of 0.63 eV, where 0.5 was allowed and predicting no change gives 1.03", "least_change_taken_as_resolved": "0.65 eV"}}, "failed": {"barrier for electrons": "an error in a change of 1.63 eV, against a bar of 0.50 and 1.60 for predicting no change"}}, "known_limit": "Against 12 measured cases on GaN and SiC, ten of this method's conduction edges were within about 0.8 eV, as often high as low. MgO's was about 3 eV too low, and that of an oxide of Al and Ti 1.5 eV too high. So a change in the barrier for electrons between insulators was no better than predicting none.", "caveats": ["By our own rule, a cell is partly crystallised if its cations' strongest Bragg peak is over half a perfect crystal's. Glassy ones have 0.15 to 0.4 of it, and some lie between.", "The hybrid's gaps of these glasses can miss those of real films by about 2 eV either way. Silica's is 9.9 eV against a measured 8.9 (Afanas'ev and Stesmans, 2000), and MgO's barriers on GaN are 2.3 eV for holes and 0.1 for electrons, against a measured 1.2 and 2.8 (Supardan and colleagues, 2019)."], "against_photoemission": "This very pair wasn't compared. In the check's HfO₂ on GaN, the barrier for holes is 0.31 eV above the median of 2 series of measurements (whose values span 1.3 eV). In the check's MgO on GaN, the insulator's conduction edge over the channel's valence edge is 2.91 eV below one group's measured value, and the barrier for holes is 1.12 eV above one group's measured value. This design may miss by another amount.", "percent_of_stacks_with_a_gap": 100.0, "channel_gap_ev": 3.154, "values": {"electron_barrier_ev": 1.75, "hole_barrier_ev": 1.264, "insulator_gap_ev": 6.168, "density_g_cm3": 6.857, "optical_permittivity": 3.622}, "standard_errors_of_sampling": {"electron_barrier_ev": 0.093, "hole_barrier_ev": 0.089, "insulator_gap_ev": 0.046, "density_g_cm3": 0.047, "optical_permittivity": 0.016}, "partly_crystallised_but_counted_with_the_rest": {"stacks": "1 of 10", "cells_of_the_glass": "0 of 6"}, "definitions": "The barrier for holes is the channel's valence edge less the insulator's, and that for electrons is the insulator's conduction edge less the channel's. By our own rule, the glass's valence edge passes over one filled level for every 20 anions, which in oxides usually puts it 0.2 to 0.7 eV under the highest, and with nitrogen can put it further. Its conduction edge passes over up to as many empty levels that are spread over fewer than ten atoms.", "run_times": ["r²SCAN and HSE06 on the channel's crystal in our DFT code (4 atoms): 11 s on 16 vCPUs (Intel Xeon).", "melt, quench and vibrations of the glass with PET-MAD, 6 runs (110 atoms): 1,648 to 2,528 s each on 4 vCPUs (AMD EPYC).", "r²SCAN relaxation of the glass in our DFT code, 6 runs (110 atoms): 123 to 495 s each on 16 vCPUs (AMD EPYC, Intel Xeon).", "levels of the glass in our DFT code, once with HSE06 and twice with dielectric-dependent PBE0, 6 runs (110 atoms): 381 to 506 s each on 16 vCPUs (AMD EPYC).", "melt and quench of the insulator on the channel with PET-MAD, 10 runs (292 atoms): 868 to 1,559 s each on 16 vCPUs (AMD EPYC, Intel Xeon).", "r²SCAN relaxation of the stack in our DFT code, 10 runs (382 atoms): 396 to 1,047 s each on 16 vCPUs (AMD EPYC, Intel Xeon)."]}